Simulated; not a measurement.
{"formula": "ZnFeF4", "space_group": "Cmmm", "property": "orbital make-up of the electronic states", "method": {"name": "r²SCAN+U (U = 2.5 eV on Fe), with Löwdin's projections of the states", "program": "our DFT code", "known_error": "In our tests on eleven compounds of Cr to Ni, VASP's U, which acts on other orbitals than our DFT code's, gave the d states 1 to 9 points more of the valence edge, in one made the lowest empty state another band's, and moved the d states' centre up by up to 0.4 eV and the anion's p down by up to 0.6 in the five where those were compared, while another choice of orbitals often changes a share by 10 to 60% of itself."}, "notes": ["Our DFT code projects the states on free atoms' orbitals, made orthogonal by Löwdin's method, and our own script averages over energy, so counts and shares are approximate.", "A shell's centre is the mean energy of the middle 80% of its filled states, over all its element's atoms, and its marks are the means around their 10% and 90% points. Its count includes its share of the bonds, so a formally empty shell has one too.", "What a shell has below the lowest energy that is counted, as in the 2s bands of N, O and F, is left out, so its count can be short.", "In our tests against measurement (in arXiv:1505.05245 and arXiv:2007.11150), r²SCAN put the d states of Zn and Cd 1.6 to 3.2 eV too high.", "Energies are from the valence-band top, and states are counted down to −12 eV, or −17 for Zn 3d. A shell may have gaps between its marks, so its centre is a mean and needn't be a level. Weight in a distant band can pull a mark far out, and the centre too.", "The U lowers the filled states of the shell that it acts on and raises the empty ones, so these figures depend on its size.", "The shares of the highest filled and the lowest empty state are means over any states that are degenerate with them. Those within 0.3 eV can differ, since a flatter band nearby can outweigh that state.", "The remaining notes are on the crystal's structure and ground state.", "In our tests on five chlorides and bromides, the gap in r²SCAN with a U was up to 1.5 eV too narrow. We have tested no fluoride, whose gap may be several eV too narrow.", "r²SCAN+U can choose the wrong magnetic order, or give one to a crystal that really has none."], "caution": "Some of these results are doubtful; see the notes after them.", "values": {"filled_shells": {"Zn 3d": {"electrons_per_atom": 10.0, "centre_eV": -5.64, "lower_mark_eV": -7.3, "upper_mark_eV": -3.7}, "Fe 3d": {"electrons_per_atom": 6.1, "centre_eV": -3.31, "lower_mark_eV": -6.6, "upper_mark_eV": -0.4}, "F 2p": {"electrons_per_atom": 5.8, "centre_eV": -5.54, "lower_mark_eV": -7.5, "upper_mark_eV": -3.5}}, "shares_within_0.3_eV_of_the_valence_band_top_percent": {"Fe 3d": 95, "F 2p": 4, "the rest": 1}, "shares_within_0.3_eV_of_the_conduction_band_bottom_percent": {"F 2p": 3, "the rest": 97}, "shares_of_the_highest_filled_state_percent": {"Fe 3d": 98, "F 2p": 2}, "shares_of_the_lowest_empty_state_percent": {"F 2p": 1, "the rest": 99}}, "structure": {"cell": {"a": 6.653, "b": 6.655, "c": 3.219}, "sites": [["Zn", "2a", 0, 0, 0], ["Fe", "2c", 0.5, 0, 0.5], ["F", "4g", 0.2972, 0, 0], ["F", "4j", 0, 0.1962, 0.5]], "relaxed_in": "r²SCAN+U (U = 2.5 eV on Fe)", "starting_structure": "a calculated one from the Alexandria database"}, "ground_state": {"method": "r²SCAN+U", "program": "our DFT code", "energy_above_hull_meV_per_atom": 7, "magnetic_order": "antiferromagnetic"}, "notes_on_the_results": {"notes": ["The rest of the states lies in shells that aren't named, such as most elements' outer s, or in no orbital, as between the atoms. At the conduction-band bottom it is so large that the named shells are a poor description. Most metals' empty p shells aren't projected on, so their neighbours' counts and shares take in part of that weight.", "The remaining notes are on the crystal's structure and ground state.", "The electrons with a U may settle in several states, and this is the lowest that a search found in this cell."]}, "run_times": {"this_property": ["Our DFT code, r²SCAN+U single point with density of states (12 atoms, 128 k-points, 1,377-point k-mesh for the density of states, spin-polarised): 22 s on 16 vCPUs (AMD EPYC)."]}}